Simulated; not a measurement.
{"formula": "Pu2Pt2Sn", "space_group": "P4/mbm", "property": "magnetic ground state among collinear orders", "method": {"name": "r²SCAN", "program": "dft", "known_error": "On compounds of Ce, Yb and the actinides in our tests, it told rightly whether a magnet has a net moment or is an antiferromagnet in 29 of 41, and gave moments to 30 of 43 that have no magnetic order."}, "notes": ["The moments are spins alone, and a site's is that within a sphere whose radius is about 0.4 of its atom's shortest bond.", "The values with spin–orbit coupling rest on a further run, with no atom moved and the spins started along c. All the others leave it out.", "A partly filled 5f shell has several states in r²SCAN, and a calculation can end in one that is up to 0.1 eV per atom above the lowest, with another gap and another ranking of the magnetic orders. In our tests, r²SCAN's volumes for metals with moments on plutonium ran from 6% too small to 10% too large.", "The moments on plutonium are the spins alone, without the orbital moment, which opposes the spin and is usually as large or larger. The real moments on plutonium, and their order, may be quite different, and in many such metals they vanish. With five 5f electrons plutonium's real moment is about 1 μB at most, and with six it is zero, so a larger spin here doesn't mean a larger real moment.", "The fillings of the 5f orbitals in these states weren't compared, so some of the difference between them may not be a coupling of the spins.", "DFT can miss strong correlation in the 5f bands of plutonium, so the real states at the Fermi level may be quite different.", "r²SCAN can give a metal moments that are too large, or that the real one lacks, and can choose the wrong order."], "caution": "Some of these results are doubtful; see the notes after them.", "values": {"magnetic_order": "antiferromagnetic", "kind_of_order_is_decided_in_this_method": true, "net_moment_μB_per_formula_unit": 0.0, "site_moments_μB": {"Pu": [4.74, -4.74]}, "with_spin_orbit": {"sizes_of_spin_moments_μB": {"Pu": 4.45}}, "without_it_on_the_same_k_points": {"sizes_of_spin_moments_μB": {"Pu": 4.75}}, "list_of_orders": [{"order": "the ground state's order (spins opposed in all of the Pu–Pu pairs at 3.83 Å, half at 4.03 Å and none at 5.70 Å)", "energy_meV_per_magnetic_atom": -33}, {"order": "spins opposed in all of the Pu–Pu pairs at 3.83 Å, half at 4.03 Å and all at 5.70 Å", "energy_meV_per_magnetic_atom": -17.0}, {"order": "spins opposed in 1/3 of the Pu–Pu pairs at 3.83 Å, half at 4.03 Å and all at 5.70 Å", "energy_meV_per_magnetic_atom": -13.4}, {"order": "spins opposed in 1/6 of the Pu–Pu pairs at 3.83 Å, half at 4.03 Å and half at 5.70 Å", "energy_meV_per_magnetic_atom": -4.8}, {"order": "parallel spins", "energy_meV_per_magnetic_atom": 0}]}, "structure": {"cell": {"a": 7.754, "c": 3.776}, "sites": [["Pu", "4g", 0.1757, 0.6757, 0], ["Pt", "4h", 0.3713, 0.8713, 0.5], ["Sn", "2b", 0, 0, 0.5]], "relaxed_in": "r²SCAN", "starting_structure": "a calculated one from the Materials Project"}, "ground_state": {"method": "r²SCAN", "program": "dft", "energy_above_hull_meV_per_atom": 12}, "notes_on_the_results": {"notes": ["By their coarse meshes of k-points, the list's energies can be several meV off.", "Spins are opposed in all of the Pu–Pu pairs at 3.78 Å and in all at 3.85 Å.", "This is the lowest state found from 11 collinear starts. The list's distances and energies, per Pu, are from rougher runs with fewer k-points, on the structure relaxed from parallel spins. With the two compared states relaxed and with the full k-points, this state lies 32 meV per Pu below parallel spins. The list leaves out further states, from −2.4 up.", "Spin–orbit coupling takes the ground state's density of states at the Fermi level from 1.18 to 1.42 per eV per atom. So large a change may come from a sharp peak, and is then unreliable."]}}